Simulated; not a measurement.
{"formula": "Sc3RuRh2Al3", "space_group": "P-62m", "property": "relaxed structure and formation energy", "method": {"name": "r²SCAN", "program": "dft", "known_error": "On alloys and other crystals with few anions or none in our tests, it missed measured formation enthalpies by 0.05 eV per atom and volumes by 1.5% on average. Its competing phases and elements may have used any of our builds. Put on one zero, their energies agreed within 0.13 meV per atom in nine of ten, but about one magnetic run in fifty ended in another state."}, "notes": ["A learned potential took the relaxation's first steps, and DFT finished it. No distortion of lower symmetry was looked for, except any that an order of spins or orbitals brings, so the crystal may be unstable against one.", "The hull is built from a list of measured and predicted phases of these elements, in the same method. Most of those were relaxed by a learned potential and then loosely by DFT, which in a few left the potential's cell as it was.", "In our tests the cohesive energies of 22 transition metals missed by 0.4 eV per atom on average, and a compound carries its elements' errors in proportion.", "The states at the Fermi level are averaged over about 0.1 eV.", "The formation energy is relative to hcp Sc (ferromagnetic in r²SCAN, unlike the real metal; the moments lower that metal by about 40 meV per Sc atom), hcp Ru, fcc Rh and fcc Al.", "Our list of phases has no other structure of this formula, so none was compared."], "structure": {"cell": {"a": 7.272, "c": 3.286}, "sites": [["Sc", "3f", 0.396, 0, 0], ["Ru", "1a", 0, 0, 0], ["Rh", "2d", "1/3", "2/3", 0.5], ["Al", "3g", 0.7316, 0, 0.5]], "relaxed_in": "r²SCAN", "before_relaxation": {"source": "a calculated one from the Alexandria database", "space_group": "P-62m", "cell": {"a": 7.37, "c": 3.233}, "sites": [["Sc", "3f", 0.3922, 0, 0], ["Ru", "1a", 0, 0, 0], ["Rh", "2d", "1/3", "2/3", 0.5], ["Al", "3g", 0.7285, 0, 0.5]]}}, "values": {"formation_energy_eV_per_atom": -0.82, "energy_above_hull_meV_per_atom": 86, "cohesive_energy_eV_per_atom": 5.27, "band_gap_eV": 0.0, "states_at_fermi_level_per_eV_per_atom": 0.74, "unenhanced_sommerfeld_coefficient_mJ_per_K2_per_mol_of_atoms": 1.75, "density_g_per_cm3": 5.77, "volume_Å3_per_atom": 16.72, "magnetic_order": "none", "dimensions_of_bonding": 3, "is_polar": false, "nearest_neighbours_Å": {"Ru–Al": 2.55, "Rh–Al": 2.69, "Sc–Rh": 2.77}, "neighbours": {"Sc": "4 Rh at 2.77 Å, 1 Ru at 2.88 Å, 6 Al (2 at 2.94 and 4 at 3.03 Å) and 2 Sc at 3.29 Å", "Ru": "6 Al at 2.55 Å and 3 Sc at 2.88 Å", "Rh": "3 Al at 2.69 Å, 6 Sc at 2.77 Å and 2 Rh at 3.29 Å", "Al": "2 Ru at 2.55 Å, 2 Rh at 2.69 Å, 6 Sc (2 at 2.94 and 4 at 3.03 Å) and 4 Al (2 at 3.29 and 2 at 3.38 Å)"}, "shortest_distances_of_other_pairs_Å": {"Ru–Ru": 3.29}, "lowest_mixture_of_other_formulas": [{"formula": "Sc6Rh5Al7", "space_group": "P6_3/mcm", "share_of_atoms": 0.388, "formation_energy_eV_per_atom": -0.96, "structure_is_by_analogy": true}, {"formula": "Sc6Ru5Al7", "space_group": "P6_3/mcm", "share_of_atoms": 0.362, "formation_energy_eV_per_atom": -0.714, "structure_is_by_analogy": true}, {"formula": "ScRh2Al", "space_group": "Fm-3m", "share_of_atoms": 0.167, "formation_energy_eV_per_atom": -1.161, "structure_is_from": "the Materials Project"}, {"formula": "Sc4RuRh3", "space_group": "I4/mmm", "share_of_atoms": 0.083, "formation_energy_eV_per_atom": -0.98, "structure_is_by_analogy": true}], "energy_above_that_mixture_meV_per_atom": 86}, "notes_on_the_results": {"notes": ["No lower state came from starting with parallel or opposed spins."]}, "run_times": {"relaxation_and_ground_state": ["The learned potential PET-MAD, first guess at the structure, which DFT may not use (9 atoms): 15 s on 4 vCPUs (Intel Xeon).", "r²SCAN single point, 14 runs: from 11 s (9 atoms, 275 k-points, light settings) to 58 s (18 atoms, 150 k-points, spin-polarised, light settings) on 4 vCPUs (Intel Xeon), summing to 5.5 min.", "r²SCAN single point, 5 runs (18 atoms, spin-polarised, light settings): from 9 s (150 k-points) to 24 s (198 k-points) on 16 vCPUs (AMD EPYC), summing to 80 s.", "r²SCAN relaxation (9 atoms, 300 k-points, 6 steps): 21 s on 4 vCPUs (Intel Xeon).", "r²SCAN relaxation (9 atoms, 735 k-points, 5 steps): 15 s on 16 vCPUs (AMD EPYC).", "r²SCAN single point with band energies (9 atoms, 432 k-points, bands at 144 k-points): 5 s on 16 vCPUs (AMD EPYC).", "Together these used 51 vCPU-minutes."]}}